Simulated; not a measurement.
{"formula": "CaWO4", "space_group": "I4_1/a", "property": "core-level binding energy in X-ray photoemission", "of": {"line": "O 1s"}, "method": {"name": "HSE06 without the valence electrons' spin–orbit coupling, with a core electron taken out of one atom in a supercell of 96 atoms, and the valence electrons relaxed (ΔSCF)", "program": "dft", "known_error": "In our tests without moments, this calculation in HSE06 missed 25 measured lines of B to Ti by 0.45 eV on average, mostly on the low side."}, "notes": ["The hole leaves the supercell charged. The DFT code adds 0.53 eV for its periodic images, with the electrons' permittivity of 3.6 that it gives in r²SCAN.", "Counted from the valence band's top, an energy tells as much of that top as of the atom's charge, and a spectrum that is counted from the Fermi level would lie higher.", "The energies are the calculation's own, with no measured line to set their scale. In the supercell, the DFT code's search for a lower state of the electrons was off. Satellites, vibrations and surfaces are left out.", "The remaining notes are on the crystal's structure and ground state.", "In a wide-gap oxide of Ti, V, Nb, Ta, Mo or W, the gap in r²SCAN is typically 0 to 15% below the measured edge of absorption, by our tests."], "structure": {"origin_choice": 2, "cell": {"a": 5.243, "c": 11.342}, "sites": [["Ca", "4a", 0, 0.25, 0.125], ["W", "4b", 0, 0.25, 0.625], ["O", "16f", 0.1533, 0.0086, 0.711]], "relaxed_in": "r²SCAN", "starting_structure": "a measured one from the Crystallography Open Database"}, "values": {"binding_energy_from_the_valence_band_top_eV": 526.7, "counted_from": "the valence band's top"}, "ground_state": {"method": "r²SCAN", "program": "dft", "energy_above_hull_meV_per_atom": 0, "magnetic_order": "none"}, "notes_on_the_results": {"notes": ["The same calculation in plain r²SCAN gives 528.12 eV. Part of that difference is the core's own, and alike in all of the element's crystals.", "The remaining notes are on the crystal's structure and ground state.", "An estimate puts this formula's other structure higher. It rests on a stored DFT result in the DFT code's r²SCAN+rVV10, shifted by a fit to the scale of the DFT code's r²SCAN. Only the shift depends on a structure that a learned potential relaxed."]}, "run_times": {"this_property": ["HSE06 single point (12 atoms, 72 k-points): 9 s on 16 vCPUs (AMD EPYC).", "r²SCAN DFPT permittivity and Born charges with their ground state (12 atoms, 75 k-points, further k-points of its own for the field's response): 5 s on 16 vCPUs (AMD EPYC).", "pydefect, image-charge correction: 2 s on 4 vCPUs (AMD EPYC).", "HSE06 ΔSCF core-level binding energy from a ground state and a spin-polarised core-hole run (96 atoms, 9 k-points): 57 min on 32 vCPUs (Intel Xeon).", "r²SCAN single point (12 atoms, 72 k-points): 4 s on 4 vCPUs (AMD EPYC).", "r²SCAN ΔSCF core-level binding energy from a ground state and a spin-polarised core-hole run (96 atoms, 9 k-points): 1.9 min on 16 vCPUs (AMD EPYC).", "Together these used 31 vCPU-hours."]}}